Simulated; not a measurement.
{"formula": "Na2H2P2O7·6H2O", "space_group": "C2/c", "property": "electric field gradients and quadrupole couplings", "method": {"name": "r²SCAN+rVV10", "program": "dft", "known_error": "In our tests on 74 crystals, 83 quadrupole couplings of various elements lay typically 10% from the measured ones, and within 25% four times in five, though small ones can be far off."}, "notes": ["The gradients are for atoms at rest. Vzz is the tensor's principal value of largest size. A coupling is the size of eQVzz/h, for the isotope's tabulated quadrupole moment Q (Stone, IAEA, INDC(NDS)-0833, 2021). A site's number counts its element's sites in the structure's order.", "Our tests had no ²H. Where water or a CH₃, NH₃ or NH₄ group turns, a measured coupling is an average, and can be far smaller.", "The remaining notes are on the crystal's structure and ground state.", "The gap in r²SCAN+rVV10 is typically 20 to 30% too narrow, by our tests."], "caution": "Some of these results are doubtful; see the notes after them.", "structure": {"cell": {"a": 13.879, "b": 6.814, "c": 13.159, "beta": 117.34}, "sites": [["Na", "8f", 0.237, 0.1194, 0.2307], ["H", "8f", -0.0029, 0.0127, 0.8861], ["H", "8f", 0.0304, 0.3134, 0.6564], ["H", "8f", 0.0564, 0.1688, 0.98], ["H", "8f", 0.16, 0.1196, 0.8776], ["H", "8f", 0.1782, 0.2315, 0.5553], ["H", "8f", 0.2126, 0.3771, 0.4025], ["H", "8f", 0.217, 0.4281, 0.0674], ["P", "8f", -0.003, 0.3685, 0.3606], ["O", "4e", 0, 0.2742, 0.25], ["O", "8f", 0.0379, 0.1362, 0.8997], ["O", "8f", 0.0622, 0.215, 0.1077], ["O", "8f", 0.074, 0.4414, 0.6848], ["O", "8f", 0.1106, 0.4175, 0.4477], ["O", "8f", 0.2223, 0.1166, 0.862], ["O", "8f", 0.229, 0.1493, 0.618]], "relaxed_in": "r²SCAN+rVV10", "starting_structure": "a calculated one from the Materials Project"}, "values": {"sites": {"Na": {"Vzz_1e21_V_per_m2": 0.32, "asymmetry": 0.37, "Vzz_axis": "at 53° to its shortest bond (to O)", "isotope": "23Na", "quadrupole_coupling_size_MHz": 0.803, "highest_NQR_line_MHz": 0.41}, "H1": {"Vzz_1e21_V_per_m2": 3.29, "asymmetry": 0.09, "isotope": "2H", "quadrupole_coupling_size_MHz": 0.228, "highest_NQR_line_MHz": 0.176}, "H2": {"Vzz_1e21_V_per_m2": 1.92, "asymmetry": 0.16, "isotope": "2H", "quadrupole_coupling_size_MHz": 0.133, "highest_NQR_line_MHz": 0.105}, "H3": {"Vzz_1e21_V_per_m2": 2.99, "asymmetry": 0.12, "isotope": "2H", "quadrupole_coupling_size_MHz": 0.207, "highest_NQR_line_MHz": 0.161}, "H4": {"Vzz_1e21_V_per_m2": 3.58, "asymmetry": 0.13, "isotope": "2H", "quadrupole_coupling_size_MHz": 0.248, "highest_NQR_line_MHz": 0.194}, "H5": {"Vzz_1e21_V_per_m2": 3.54, "asymmetry": 0.12, "isotope": "2H", "quadrupole_coupling_size_MHz": 0.244, "highest_NQR_line_MHz": 0.191}, "H6": {"Vzz_1e21_V_per_m2": 3.47, "asymmetry": 0.13, "isotope": "2H", "quadrupole_coupling_size_MHz": 0.24, "highest_NQR_line_MHz": 0.188}, "H7": {"Vzz_1e21_V_per_m2": 3.8, "asymmetry": 0.11, "isotope": "2H", "quadrupole_coupling_size_MHz": 0.262, "highest_NQR_line_MHz": 0.204}, "P": {"Vzz_1e21_V_per_m2": 5.54, "asymmetry": 0.92}, "O1": {"Vzz_1e21_V_per_m2": 13.0, "asymmetry": 0.43, "isotope": "17O", "quadrupole_coupling_size_MHz": 8.03, "highest_NQR_line_MHz": 2.33}, "O2": {"Vzz_1e21_V_per_m2": -11.0, "asymmetry": 0.88, "isotope": "17O", "quadrupole_coupling_size_MHz": 6.83, "highest_NQR_line_MHz": 1.84}, "O3": {"Vzz_1e21_V_per_m2": 8.15, "asymmetry": 0.14, "isotope": "17O", "quadrupole_coupling_size_MHz": 5.05, "highest_NQR_line_MHz": 1.51}, "O4": {"Vzz_1e21_V_per_m2": 10.9, "asymmetry": 0.73, "isotope": "17O", "quadrupole_coupling_size_MHz": 6.77, "highest_NQR_line_MHz": 1.87}, "O5": {"Vzz_1e21_V_per_m2": 8.06, "asymmetry": 0.05, "isotope": "17O", "quadrupole_coupling_size_MHz": 4.99, "highest_NQR_line_MHz": 1.5}, "O6": {"Vzz_1e21_V_per_m2": -13.9, "asymmetry": 0.82, "isotope": "17O", "quadrupole_coupling_size_MHz": 8.62, "highest_NQR_line_MHz": 2.35}, "O7": {"Vzz_1e21_V_per_m2": -13.5, "asymmetry": 0.81, "isotope": "17O", "quadrupole_coupling_size_MHz": 8.38, "highest_NQR_line_MHz": 2.29}}}, "ground_state": {"method": "r²SCAN+rVV10", "program": "dft", "energy_above_hull_meV_per_atom": 3, "magnetic_order": "none"}, "notes_on_the_results": {"notes": ["Where the asymmetry is near 1, Vzz's sign and axis say little."]}, "run_times": {"this_property": ["r²SCAN+rVV10 single point with electric field gradients (62 atoms, 81 k-points): 20 s on 16 vCPUs (AMD EPYC)."]}}